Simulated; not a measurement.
{"property": "local vibrational modes of a defect", "host": "germanium", "formula": "Ge", "defect": "Al on a site of Ge paired with Sb on a site of Ge", "symbol": "Al_Ge–Sb_Ge", "charge": "0", "space_group_of_the_host": "Fd-3m", "series": ["Local modes of Al on a site of Ge paired with another defect, in germanium", "Local modes of Al_Ge–Sb_Ge in germanium, by charge", "Local modes of Al_Ge–Sb_Ge(0) across hosts"], "method": "Every value is calculated by DFT, and not measured, in the plane-wave PAW program VASP 6.6.1, and is in the meta-GGA r²SCAN unless it's under another method's name. The cell has 64 sites, on the measured lattice (at 298 K, doi:10.1107/S0021889875010965), with a shifted 2×2×2 k-mesh, a cutoff of 500 eV and the PAW files Al, Ge_d and Sb_GW. Each run began with a rough one in PBEsol. The form and spin that it starts from were the lowest at this charge in HSE06, in a search of many sites, shapes and spins in our DFT code, on an earlier build, in which this charge is stable for some Fermi levels. That leaves out states whose carrier spreads into the host's bands. Such a search misses a lower form in about 4% of cases. r²SCAN relaxed that start, and moved the light atom (Al#1) by ±0.02 Å along three axes. The other force constants began as the perfect supercell's in r²SCAN, with guessed springs for new bonds. Those that a local mode needs were then calculated, by further moves along it, until at least 95% of it lay along calculated moves. That analysis is by our own code. To compare methods, r²SCAN, the screened hybrid HSE06 and the GGAs PBEsol and RPBE were each set to relax the defect in a cell of 64 sites with one k-point, and to move it there along the highest of those modes, up to three (only the highest of a degenerate set), allowing for a small change in their shape. All keep that one lattice. Each method's own would change its values. There is no dispersion term, spin–orbit coupling, temperature or zero-point expansion of the lattice.", "lab_check": "For modes of heavier atoms, r²SCAN passed a check against 45 measured lines in semiconductors, with none in an oxide. It found no mode for one. Its harmonic values of the rest were 2.0% off on average and 9% at worst, and its changes between defects in one host were 8% off, with the right sign in 269 of the 270 that were over 3%. HSE06 was about 2% off, and PBEsol and RPBE 3 to 4% too low. Over both H and heavier atoms, 45 isotope shifts were 4.6% off. Most of the measured lines were read in abstracts, reviews and tables, and no mode in a gap of the host's bands was among them.", "known_error": "No larger cell was tried in this host. In silicon, a cell of this size with this k-mesh mostly gave wavenumbers up to 3% lower than one of 216 sites, and another structure for H beside Pt or Ag. Harder PAW files at 950 eV changed 115 defects' modes by 0.5% on average and 7% at most. Moving every atom changed three defects' by at most 0.2%. A mode near a band's edge can count as local in one cell and not in another, and one can be missed if it's weakly localised, above all in a gap, or if it lies mostly on a displaced neighbour. Under 1,000 cm⁻¹ HSE06's values, which come from its forces, are now and then rough. ", "definitions": "A local mode here lies outside the perfect crystal's phonon bands (over 1% above their top, or in a gap and 2.5% clear of them), and has at least 30% of its kinetic energy on the light atoms and their neighbours. The defect's other atoms may have modes of their own, which are given apart, and only where they were calculated and lie over 2% above the bands. The point group is that of the atoms within about 3 Å of the defect, to 0.05 Å. Modes that it makes degenerate are given as one, at their mean, since the cell's shape and its k-points can split them, and can lower the point group too. Wavenumbers are harmonic unless they're called anharmonic, and are for each element's commonest isotope. Whether a mode shows in infrared absorption or Raman scattering isn't calculated. A light atom's force constants and own wavenumbers are with every other atom held, along its three principal axes, and aren't lines of a spectrum. Its quartiles are those of the wavenumbers among which its kinetic energy along that axis is shared once all atoms move. Inside the host's bands these are rough, since they rest mostly on the perfect crystal's force constants, and are no sharp lines. A small v is a vacancy.", "structure_in_r²SCAN": {"shape": "One Sb lies on a 4-fold site of Ge, with 3 Ge at 2.61 Å and 1 Al at 2.62 Å. One Al lies on a 4-fold site of Ge, with 3 Ge at 2.42 Å and 1 Sb at 2.62 Å. Those two atoms are 2.62 Å apart.", "point_group": "C3v", "atoms_Å": {"Al#1": "0.000 0.000 0.000", "Ge#2": "1.527 -1.330 1.330", "Ge#3": "-1.330 1.527 1.330", "Ge#4": "-1.330 -1.330 -1.528", "Sb#5": "1.512 1.512 -1.512"}, "largest_force_left_eV/Å": 0.003}, "electrons_in_r²SCAN": {"net_spin_μB": 0, "least_gap_within_one_spin_at_the_k_point_eV": 0.91, "energies_of_other_net_spins_above_it_unrelaxed_with_64_sites_and_one_k_point_eV": {"2 μB": 0.83}}, "top_of_the_host's_phonon_bands_in_r²SCAN": "297 cm⁻¹, from the force constants of a perfect cell of 216 sites.", "local_modes": [{"r²SCAN_wavenumber_cm⁻¹": 392, "degeneracy": 2, "split_in_this_cell_into_cm⁻¹": [392, 392], "lies": "32% above the host's phonon bands", "shares_of_its_kinetic_energy": {"Al#1": 0.77, "Ge#2": 0.07, "Ge#3": 0.07, "Ge#4": 0.07}, "by_method_with_64_sites_and_one_k_point_cm⁻¹": {"r²SCAN": 397, "HSE06": 401, "PBEsol": 390, "RPBE": 402}, "methods'_range_as_%_of_their_mean": 3.0}, {"r²SCAN_wavenumber_cm⁻¹": 340, "degeneracy": 1, "lies": "14% above the host's phonon bands", "motion": "It mainly stretches Sb#5–Al#1.", "shares_of_its_kinetic_energy": {"Al#1": 0.78, "Sb#5": 0.1, "Ge#2": 0.03, "Ge#3": 0.03, "Ge#4": 0.03}, "moves_for_a_longest_of_1": {"Al#1": "-0.58 -0.58 0.58", "Ge#2": "-0.07 0.07 -0.07", "Ge#3": "0.07 -0.07 -0.07", "Ge#4": "0.07 0.07 0.07", "Sb#5": "0.10 0.10 -0.10"}, "changes_of_bonds_with_those_moves": {"Al#1–Ge#2": -0.39, "Al#1–Ge#4": -0.39, "Al#1–Ge#3": -0.39, "Al#1–Sb#5": 1.16}, "direction_of_Al#1's_move": "0° from a ⟨111⟩ direction", "by_method_with_64_sites_and_one_k_point_cm⁻¹": {"r²SCAN": 331, "HSE06": 332, "PBEsol": 320, "RPBE": 329}, "methods'_range_as_%_of_their_mean": 3.9}], "light_atoms_in_r²SCAN": [{"atom": "Al#1", "neighbours_Å": {"Ge#2": 2.423, "Ge#4": 2.423, "Ge#3": 2.423, "Sb#5": 2.619}, "principal_axes": [{"axis": "0.03 -0.72 -0.69", "force_constant_eV/Å²": 12.2, "own_wavenumber_cm⁻¹": 350, "quartiles_cm⁻¹": [390, 390, 390]}, {"axis": "0.82 -0.38 0.43", "force_constant_eV/Å²": 12.2, "own_wavenumber_cm⁻¹": 350, "quartiles_cm⁻¹": [390, 390, 390]}, {"axis": "-0.58 -0.58 0.58", "force_constant_eV/Å²": 9.53, "own_wavenumber_cm⁻¹": 310, "quartiles_cm⁻¹": [340, 340, 340]}]}], "bonds_by_method_with_64_sites_and_one_k_point_Å": {"mean from Al#1 to Ge#2, Ge#4 and Ge#3": {"r²SCAN": 2.421, "HSE06": 2.423, "PBEsol": 2.422, "RPBE": 2.414}}, "host_crystal": {"primitive_cell_Å": ["0.0000 2.8289 -2.8289", "-2.8285 -2.8288 0.0000", "0.0000 2.8289 2.8289"], "supercell_matrices": {"64 sites": [[2, 4, 2], [2, 0, 2], [2, 0, -2]]}}, "run_times": ["r²SCAN relaxation, force constants and local modes, in VASP, in the small cell, on a 2×2×2 k-mesh (64 atoms): 3,290 s on 32 vCPUs (AMD EPYC).", "r²SCAN relaxation and displacements, in VASP, in the small cell (64 atoms): 1,748 s on 16 vCPUs (AMD EPYC).", "HSE06 relaxation and displacements, in VASP, in the small cell (64 atoms): 3,298 s on 32 vCPUs (AMD EPYC).", "PBEsol relaxation and displacements, in VASP, in the small cell (64 atoms): 538 s on 16 vCPUs (Intel Xeon).", "RPBE relaxation and displacements, in VASP, in the small cell (64 atoms): 655 s on 16 vCPUs (AMD EPYC).", "r²SCAN single point at another spin, in VASP, in the small cell (64 atoms): 284 s on 32 vCPUs (AMD EPYC)."]}